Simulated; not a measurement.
{"formula": "Y3Rh2IrSn3", "space_group": "P-62m", "property": "Mössbauer parameters", "of": {"nucleus": "193Ir"}, "method": {"name": "r²SCAN", "program": "dft", "known_error": "These runs use's own PAW data, which differ from the ground state's."}, "notes": ["Spin–orbit coupling is left out, which can move the gradients at and beside Ir and Sn. In our tests it moved some heavy elements' by next to nothing, and Bi's in Bi₂Se₃ by over half."], "structure": {"cell": {"a": 7.416, "c": 3.987}, "sites": [["Y", "3f", 0.4047, 0, 0], ["Rh", "2d", "1/3", "2/3", 0.5], ["Ir", "1a", 0, 0, 0], ["Sn", "3g", 0.742, 0, 0.5]], "relaxed_in": "r²SCAN", "starting_structure": "a calculated one from the Open Quantum Materials Database"}, "values": {"sites": {"Ir": {"isomer_shift_mm_per_s": 0.26, "quadrupole_splitting_mm_per_s": 1.07, "Vzz_1e21_V_per_m2": 6.91, "asymmetry": 0, "Vzz_axis": "along c"}}}, "ground_state": {"method": "r²SCAN", "program": "dft", "energy_above_hull_meV_per_atom": 14, "magnetic_order": "none"}, "notes_on_the_results": {"notes": ["The parameters are for atoms at rest. Velocities are for the γ ray of 73 keV. The splitting has the sign of eQVzz, for the ground level's tabulated quadrupole moment Q of +751 mb (Stone, IAEA, INDC(NDS)-0833, 2021).", "By Löwdin's projections in the DFT code, Ir's d orbitals hold 8.16 electrons, and dxy + dx²−y² − (dxz + dyz)/2 − dz² is +0.10, with z along the axis of Vzz. These counts move charge from anions to cations, so they compare only between sites with like neighbours, and to about 0.03 electron. A positive imbalance makes Vzz more positive, but uneven p orbitals, which aren't counted, often outweigh it.", "The isomer shift is against Ir metal, from the density at the nucleus by a straight line that is fitted to the measured shifts of 7 sites. So few sites make the known error itself unsure, and five of them are complex ions, which we calculated in salts of our own choice."]}, "run_times": {"this_property": ["r²SCAN single point with electric field gradients (9 atoms, 2,541 k-points): 3.4 min on 4 vCPUs (Intel Xeon).", "r²SCAN single point with electric field gradients on a coarser k-mesh as a check (9 atoms, 1,296 k-points): 1.7 min on 4 vCPUs (Intel Xeon).", "r²SCAN single point (9 atoms, 637 k-points): 45 s on 4 vCPUs (AMD EPYC).", "Together these used 23 vCPU-minutes."]}}